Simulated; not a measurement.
{"formula": "LaMg2In2", "space_group": "P4/nmm", "property": "optical response and colour of a metal", "method": {"name": "r²SCAN", "program": "dft", "known_error": "In our tests on 21 metals, its reflectance near 633 nm missed the measured one by 4 percentage points in the median, but by 19 to 28 in copper, TiN and AuAl₂, and in an earlier test by 38 in VN."}, "notes": ["The spectrum is that of independent particles, without local fields or spin–orbit coupling. The free electrons' damping isn't calculated, but taken as 0.1 eV. The transitions between bands are smeared by 0.1 eV, and their lifetimes, which would smooth peaks and dips, are left out.", "A reflectance is a flat surface's at normal incidence, and the colour is that of its mirror reflection in daylight. They and ε are means over polarisations. The film is free-standing and has that mean ε, and the sunlight is AM1.5G. The sphere is far smaller than the wavelength, and a value for a range is a mean over photon energy. The dip is the lowest clear local minimum from 390 to 750 nm, and its place is only rough.", "r²SCAN misplaces the f levels of La, so the transitions from or to them are unreliable.", "The lowest plasmon is taken as the first energy at which ε₁ rises through zero with an ε₂ under 2, or under 5 if that zero is sharp. The strongest peak of energy loss can lie far higher. Over 8 eV ε₁ often grazes zero, so the plasmon can be many eV wide, and another zero could have counted. Its energy hasn't been tested against measurement."], "caution": "The crystal's structure or ground state is in some doubt; see the notes after the results.", "values": {"unscreened_plasma_energy_of_free_electrons_eV": 3.76, "least_unscreened_plasma_energy_over_polarisations_eV": 2.41, "polarisation_of_plasmon_and_onset": "across c", "lowest_plasmon_eV": 11.42, "interband_onset_eV": null, "reflectance_percent": {"450 nm": 56, "550 nm": 57, "633 nm": 57, "650 nm": 57}, "permittivity_at_633_nm": {"ε1": -1.6, "ε2": 22}, "dip_in_reflectance": {"wavelength_nm": 390, "reflectance_percent": 54}, "interband_ε2": {"0.5 eV": 54, "0.75 eV": 39, "1 eV": 30, "1.25 eV": 27, "1.5 eV": 26, "2 eV": 22, "3 eV": 14, "5 eV": 4.9}, "plasmonic_quality_−ε1/ε2_at_633_nm": 0.07, "colour_CIELAB": {"L*": 80, "a*": -1, "b*": 1, "C*": 1}, "sunlight_absorbed_by_an_opaque_piece_percent": 41, "daylight_through_a_10_nm_film_percent": 21, "width_of_hyperbolic_range_eV": 0.0, "absorption_of_a_small_sphere_in_water_um2_per_um3": {"400 to 700 nm": 15, "700 to 1350 nm": 5.3}, "mean_interband_ε2_from_800_to_2500_nm": 34}, "structure": {"origin_choice": 2, "cell": {"a": 4.652, "c": 12.195}, "sites": [["La", "2c", 0.25, 0.25, 0.254], ["Mg", "2a", 0.75, 0.25, 0], ["Mg", "2c", 0.25, 0.25, 0.6378], ["In", "2b", 0.75, 0.25, 0.5], ["In", "2c", 0.25, 0.25, 0.859]], "relaxed_in": "r²SCAN", "starting_structure": "a calculated one from the Alexandria database"}, "ground_state": {"method": "r²SCAN", "program": "dft", "energy_above_hull_meV_per_atom": 39, "magnetic_order": "none"}, "notes_on_the_results": {"notes": ["The free electrons' plasma energy is 3.76 eV (4.3 across c and 2.4 along c). The plasmon is given for light polarised across c, where the crystal conducts best. That polarisation's ε₁ first rises through zero at 1.36 eV, but with an ε₂ of 25 that is too damped to count as a plasmon. The lowest zero that is sharp, or has little loss, is the plasmon at 11.42 eV.", "For light polarised across c, the ε₂ of the transitions between bands is already over 1 at 0.3 eV, the lowest energy that is looked at, so no onset is given. A clear window, in which it stays under 1 just above the plasmon, is looked for only where the plasmon lies under 5 eV.", "At 633 nm, depending on the polarisation, it reflects 58% across c and 53% along c, a contrast of 5 points.", "The absorption of a small sphere of it in water has no strong, clear peak between 0.5 and 5 eV, but rises to 89 μm² per μm³ by 5 eV. The sphere's plasmon needs ε₁ near −3.5 and a small ε₂.", "From 0.81 eV to 1.36 eV, ε₁ is negative for one polarisation and positive for another, and that is the widest of several such stretches. But to count as hyperbolic it has to be larger in size than ε₂ in both, and no such range is 0.05 eV wide. Within that stretch it comes nearest at 0.96 eV, where ε is −10 + 33i across c and 5.5 + 35i along c.", "The remaining notes are on the crystal's structure and ground state.", "The crystal lies 39 meV per atom above another structure of this formula, one from OQMD in space group I4/mmm."]}, "run_times": {"this_property": ["r²SCAN single point with independent-particle optics (10 atoms, 256 k-points, 128-point k-mesh for the optics, 155 bands, k·p interpolation between the k-points): 2.6 min on 4 vCPUs (Intel Xeon)."]}}